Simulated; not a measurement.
{"formula": "Y6PtTe3Se2", "space_group": "C2/m", "property": "electric field gradients and quadrupole couplings", "method": {"name": "r²SCAN+rVV10", "program": "dft", "known_error": "In our tests on 74 crystals, none a known magnet or with a U, 83 quadrupole couplings lay typically 10% from the measured ones, but small ones can be far off, and in four salts with nearly degenerate d orbitals Fe's Mössbauer splittings were mostly 1.6 to 3 times too large."}, "notes": ["The gradients are for atoms at rest. Vzz is the tensor's principal value of largest size. A site's number counts its element's sites in the structure's order.", "Spin–orbit coupling is left out, which can move the gradients at and beside Pt and Te. In our tests it moved some heavy elements' by next to nothing, and Bi's in Bi₂Se₃ by over half.", "The gradients are those of the magnetic state, whose order, uneven filling of the orbitals or slight distortion can give a site a gradient or an asymmetry that the structure's symmetry forbids. Where it makes a site's atoms differ, the largest is given."], "caution": "Some of these results are doubtful; see the notes after them.", "values": {"sites": {"Y1": {"Vzz_1e21_V_per_m2": -6.45, "asymmetry": 0.16}, "Y2": {"Vzz_1e21_V_per_m2": 0.66, "asymmetry": 0.81}, "Y3": {"Vzz_1e21_V_per_m2": 4.87, "asymmetry": 0.18}, "Pt": {"Vzz_1e21_V_per_m2": null}, "Te1": {"Vzz_1e21_V_per_m2": 4.56, "asymmetry": 0.11}, "Te2": {"Vzz_1e21_V_per_m2": 4.48, "asymmetry": 0.31}, "Se": {"Vzz_1e21_V_per_m2": -0.73, "asymmetry": 0.5, "Vzz_axis": "at 72° to its shortest bond (to Y)"}}}, "structure": {"cell": {"a": 18.57, "b": 4.129, "c": 8.633, "beta": 104.42}, "sites": [["Y", "4i", 0.1547, 0, 0.0919], ["Y", "4i", 0.1712, 0, 0.5683], ["Y", "4i", 0.4981, 0, 0.781], ["Pt", "2a", 0, 0, 0], ["Te", "2c", 0, 0, 0.5], ["Te", "4i", 0.3275, 0, 0.1686], ["Se", "4i", 0.3318, 0, 0.6635]], "relaxed_in": "r²SCAN+rVV10", "starting_structure": "a calculated one from the Alexandria database"}, "ground_state": {"method": "r²SCAN+rVV10", "program": "dft", "energy_above_hull_meV_per_atom": 27, "magnetic_order": "ferromagnetic", "kind_of_order_is_decided_in_this_method": false}, "notes_on_the_results": {"notes": ["In 10²¹ V/m², Vzz comes out as +17.7 (asymmetry 0.49) at Pt. That isn't given as a value, since it's what is left of large parts that cancel, on which our codes have disagreed.", "By Löwdin's projections, Se's p orbital along the axis of Vzz holds 1.58 electrons, and the two across it 1.56 each on average. These counts move charge from anions to cations, so they compare only between sites with like neighbours, and to about 0.03 electron. In our tests an imbalance of under 0.2 electron followed the gradient poorly.", "At Y1, Y2, Y3, Te1 and Te2, a coarser mesh of k-points may change the gradient by up to a quarter, or by 0.04 × 10²¹ V/m² where it is small.", "Where the asymmetry is near 1, Vzz's sign and axis say little.", "The remaining notes are on the crystal's structure and ground state.", "DFT often gives a metal weak moments that the real one lacks, so this one's may not be real."]}, "run_times": {"this_property": ["r²SCAN+rVV10 single point with electric field gradients, 2 runs (12 atoms, spin-polarised): 83 s (288 k-points) and 2.5 min (648 k-points) on 16 vCPUs (AMD EPYC).", "r²SCAN+rVV10 single point, 2 runs (12 atoms, 288 k-points, spin-polarised): 80 to 93 s each on 16 vCPUs (AMD EPYC).", "Together these used 1.8 vCPU-hours."]}}